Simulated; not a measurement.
{"series": "recombinative desorption, as the reaction changes (crystal: Si; face: (111); cover of the other sites: H; site: two neighbouring top atoms)", "what_changes": "the reaction", "about": "These values are gathered from the members' own records, and the series may have further members that aren't given here. A pair of members is compared in the methods that have both. The methods disagree on it if two put it in opposite orders, each by more than any stated margin, and it's otherwise too close to tell if one is within that margin. Signs are counted likewise. A percentage is null where the mean size is within the margin. Agreement between methods doesn't show that they're right.", "quantities": [{"quantity": "the barrier from the lowest earlier minimum on the surface to the saddle, in eV", "methods_and_checks": ["Plane-wave PAW DFT on slabs in the DFT code, with no zero-point terms. A learned potential proposed the structures, r²SCAN+rVV10 converged them, and any other method is a single point on those. This sort of step missed our check against measurements. Against 6 measured barriers to the desorption of H₂ from Si, Ge and diamond, and of HCl and HBr from Ge, with zero-point terms added and the lowest of our mechanisms for each, r²SCAN+rVV10 was off by 0.33 eV on average (15% of their mean size), and too high in 4. On the same structures the error was 0.34 eV (15%) in HSE06-D3(BJ), 0.43 eV (19%) in rev-vdW-DF2, 0.49 eV (21%) in RPBE. Of 8 differences over 0.3 eV between those cases, r²SCAN+rVV10 had the right sign in 8, and was off by 0.63 eV (39%) on average. Most of the references rest on desorption peaks with an assumed prefactor, and are uncertain by about 15%. The largest misses, on diamond, are each for one mechanism. RPBE has no dispersion term, so can put a state that dispersion binds, as it does a large adsorbed molecule, far too high. The methods' agreement is therefore also counted without it."], "members": [{"member": "Cl* + H* → HCl(g), at two neighbouring top atoms (Si–Cl and Si–H)", "note": "Its own record lists a doubt. Its saddle is very loose, or another motion's.", "r²SCAN+rVV10": 3.16, "HSE06-D3(BJ)": 3.1, "rev-vdW-DF2": 2.89, "RPBE": 2.9}, {"member": "F* + H* → HF(g), at two neighbouring top atoms (Si–F and Si–H)", "note": "No path was found."}, {"member": "H* + H* → H₂(g), at two neighbouring top atoms (Si–H and Si–H)", "r²SCAN+rVV10": 2.43, "HSE06-D3(BJ)": 2.41, "rev-vdW-DF2": 2.2, "RPBE": 2.26}, {"member": "I* + H* → HI(g), at two neighbouring top atoms (Si–I and Si–H)", "note": "The path rises with no saddle."}], "agreement": {"margin": 0.03, "all methods but RPBE": {"on_each_member's_sign": {"agree": 2, "disagree": 0}, "on_each_pair's_order": {"agree": 1, "disagree": 0}}, "all methods": {"on_each_member's_sign": {"agree": 2, "disagree": 0}, "on_each_pair's_order": {"agree": 1, "disagree": 0}}, "HSE06-D3(BJ) against r²SCAN+rVV10": {"on_each_member's_sign": {"agree": 2, "disagree": 0}, "on_each_pair's_order": {"agree": 1, "disagree": 0}, "mean_difference": -0.04, "mean_absolute_difference_as_percent_of_the_mean_size": 1.4, "mean_absolute_difference_in_changes_between_members_as_percent_of_their_mean_size": 5.5}, "rev-vdW-DF2 against r²SCAN+rVV10": {"on_each_member's_sign": {"agree": 2, "disagree": 0}, "on_each_pair's_order": {"agree": 1, "disagree": 0}, "mean_difference": -0.25, "mean_absolute_difference_as_percent_of_the_mean_size": 8.9, "mean_absolute_difference_in_changes_between_members_as_percent_of_their_mean_size": 5.5}, "RPBE against r²SCAN+rVV10": {"on_each_member's_sign": {"agree": 2, "disagree": 0}, "on_each_pair's_order": {"agree": 1, "disagree": 0}, "mean_difference": -0.215, "mean_absolute_difference_as_percent_of_the_mean_size": 7.7, "mean_absolute_difference_in_changes_between_members_as_percent_of_their_mean_size": 12.3}}}, {"quantity": "the largest rise on the whole way from the reactants to the products, any desorption included, in eV", "methods_and_checks": ["Plane-wave PAW DFT on slabs in the DFT code, with no zero-point terms. A learned potential proposed the structures, r²SCAN+rVV10 converged them, and any other method is a single point on those. This sort of step missed our check against measurements. Against 6 measured barriers to the desorption of H₂ from Si, Ge and diamond, and of HCl and HBr from Ge, with zero-point terms added and the lowest of our mechanisms for each, r²SCAN+rVV10 was off by 0.33 eV on average (15% of their mean size), and too high in 4. On the same structures the error was 0.34 eV (15%) in HSE06-D3(BJ), 0.43 eV (19%) in rev-vdW-DF2, 0.49 eV (21%) in RPBE. Of 8 differences over 0.3 eV between those cases, r²SCAN+rVV10 had the right sign in 8, and was off by 0.63 eV (39%) on average. Most of the references rest on desorption peaks with an assumed prefactor, and are uncertain by about 15%. The largest misses, on diamond, are each for one mechanism. RPBE has no dispersion term, so can put a state that dispersion binds, as it does a large adsorbed molecule, far too high. The methods' agreement is therefore also counted without it."], "members": [{"member": "Cl* + H* → HCl(g), at two neighbouring top atoms (Si–Cl and Si–H)", "note": "Its own record lists a doubt.", "r²SCAN+rVV10": 3.2, "HSE06-D3(BJ)": 3.18, "rev-vdW-DF2": 3.17, "RPBE": 2.9}, {"member": "F* + H* → HF(g), at two neighbouring top atoms (Si–F and Si–H)", "note": "No path was found."}, {"member": "H* + H* → H₂(g), at two neighbouring top atoms (Si–H and Si–H)", "r²SCAN+rVV10": 2.43, "HSE06-D3(BJ)": 2.41, "rev-vdW-DF2": 2.28, "RPBE": 2.26}, {"member": "I* + H* → HI(g), at two neighbouring top atoms (Si–I and Si–H)", "note": "No saddle was found.", "r²SCAN+rVV10": 3.32, "HSE06-D3(BJ)": 3.43, "rev-vdW-DF2": 3.29, "RPBE": 2.79}], "agreement": {"margin": 0.03, "all methods but RPBE": {"on_each_member's_sign": {"agree": 3, "disagree": 0}, "on_each_pair's_order": {"agree": 3, "disagree": 0}}, "all methods": {"on_each_member's_sign": {"agree": 3, "disagree": 0}, "on_each_pair's_order": {"agree": 2, "disagree": 1}}, "HSE06-D3(BJ) against r²SCAN+rVV10": {"on_each_member's_sign": {"agree": 3, "disagree": 0}, "on_each_pair's_order": {"agree": 3, "disagree": 0}, "mean_difference": 0.0233, "mean_absolute_difference_as_percent_of_the_mean_size": 1.7, "mean_absolute_difference_in_changes_between_members_as_percent_of_their_mean_size": 14.6}, "rev-vdW-DF2 against r²SCAN+rVV10": {"on_each_member's_sign": {"agree": 3, "disagree": 0}, "on_each_pair's_order": {"agree": 3, "disagree": 0}, "mean_difference": -0.07, "mean_absolute_difference_as_percent_of_the_mean_size": 2.3, "mean_absolute_difference_in_changes_between_members_as_percent_of_their_mean_size": 13.5}, "RPBE against r²SCAN+rVV10": {"on_each_member's_sign": {"agree": 3, "disagree": 0}, "on_each_pair's_order": {"agree": 2, "disagree": 1}, "mean_difference": -0.333, "mean_absolute_difference_as_percent_of_the_mean_size": 11.2, "mean_absolute_difference_in_changes_between_members_as_percent_of_their_mean_size": 40.4}}}, {"quantity": "the reaction energy, in eV", "methods_and_checks": ["Plane-wave PAW DFT on slabs in the DFT code, with no zero-point terms. A learned potential proposed the structures, r²SCAN+rVV10 converged them, and any other method is a single point on those. This sort of step missed our check against measurements. Against 6 measured barriers to the desorption of H₂ from Si, Ge and diamond, and of HCl and HBr from Ge, with zero-point terms added and the lowest of our mechanisms for each, r²SCAN+rVV10 was off by 0.33 eV on average (15% of their mean size), and too high in 4. On the same structures the error was 0.34 eV (15%) in HSE06-D3(BJ), 0.43 eV (19%) in rev-vdW-DF2, 0.49 eV (21%) in RPBE. Of 8 differences over 0.3 eV between those cases, r²SCAN+rVV10 had the right sign in 8, and was off by 0.63 eV (39%) on average. Most of the references rest on desorption peaks with an assumed prefactor, and are uncertain by about 15%. The largest misses, on diamond, are each for one mechanism. RPBE has no dispersion term, so can put a state that dispersion binds, as it does a large adsorbed molecule, far too high. The methods' agreement is therefore also counted without it."], "members": [{"member": "Cl* + H* → HCl(g), at two neighbouring top atoms (Si–Cl and Si–H)", "note": "Its own record lists a doubt.", "r²SCAN+rVV10": 3.2, "HSE06-D3(BJ)": 3.18, "rev-vdW-DF2": 3.17, "RPBE": 2.77}, {"member": "F* + H* → HF(g), at two neighbouring top atoms (Si–F and Si–H)", "r²SCAN+rVV10": 3.34, "HSE06-D3(BJ)": 3.17, "rev-vdW-DF2": 3.27, "RPBE": 2.96}, {"member": "H* + H* → H₂(g), at two neighbouring top atoms (Si–H and Si–H)", "r²SCAN+rVV10": 2.32, "HSE06-D3(BJ)": 2.33, "rev-vdW-DF2": 2.28, "RPBE": 2.11}, {"member": "I* + H* → HI(g), at two neighbouring top atoms (Si–I and Si–H)", "r²SCAN+rVV10": 3.32, "HSE06-D3(BJ)": 3.43, "rev-vdW-DF2": 3.29, "RPBE": 2.79}], "agreement": {"margin": 0.03, "all methods but RPBE": {"on_each_member's_sign": {"agree": 4, "disagree": 0}, "on_each_pair's_order": {"agree": 4, "disagree": 0, "too_close_to_tell": 2}}, "all methods": {"on_each_member's_sign": {"agree": 4, "disagree": 0}, "on_each_pair's_order": {"agree": 3, "disagree": 1, "too_close_to_tell": 2}}, "HSE06-D3(BJ) against r²SCAN+rVV10": {"on_each_member's_sign": {"agree": 4, "disagree": 0}, "on_each_pair's_order": {"agree": 4, "disagree": 0, "too_close_to_tell": 2}, "mean_difference": -0.0175, "mean_absolute_difference_as_percent_of_the_mean_size": 2.5, "mean_absolute_difference_in_changes_between_members_as_percent_of_their_mean_size": 27.4}, "rev-vdW-DF2 against r²SCAN+rVV10": {"on_each_member's_sign": {"agree": 4, "disagree": 0}, "on_each_pair's_order": {"agree": 5, "disagree": 0, "too_close_to_tell": 1}, "mean_difference": -0.0425, "mean_absolute_difference_as_percent_of_the_mean_size": 1.4, "mean_absolute_difference_in_changes_between_members_as_percent_of_their_mean_size": 4.1}, "RPBE against r²SCAN+rVV10": {"on_each_member's_sign": {"agree": 4, "disagree": 0}, "on_each_pair's_order": {"agree": 4, "disagree": 0, "too_close_to_tell": 2}, "mean_difference": -0.387, "mean_absolute_difference_as_percent_of_the_mean_size": 12.7, "mean_absolute_difference_in_changes_between_members_as_percent_of_their_mean_size": 31.8}}}]}